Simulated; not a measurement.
{"formula": "Ba2Pd4Ge3Bi", "space_group": "P-4m2", "property": "electric field gradients and quadrupole couplings", "method": {"name": "r²SCAN", "program": "our DFT code", "known_error": "In our tests on 74 crystals, 83 quadrupole couplings of various elements lay typically 10% from the measured ones, and within 25% four times in five, though small ones can be far off."}, "notes": ["The gradients are for atoms at rest. Vzz is the tensor's principal value of largest size. A coupling is the size of eQVzz/h, for the isotope's tabulated quadrupole moment Q (Stone, IAEA, INDC(NDS)-0833, 2021, and for Bi arXiv:2503.19488). A site's number counts its element's sites in the structure's order. The gradients are calculated with harder PAW data than usual, which can change the gradients at elements other than Bi by about a tenth.", "Spin–orbit coupling is left out, which can move the gradients at and beside Bi. In our tests it moved some heavy elements' by next to nothing, and Bi's in Bi₂Se₃ by over half."], "caution": "Some of these results are doubtful; see the notes after them.", "structure": {"cell": {"a": 4.651, "c": 10.345}, "sites": [["Ba", "2g", 0, 0.5, 0.2433], ["Pd", "1a", 0, 0, 0], ["Pd", "1b", 0.5, 0.5, 0], ["Pd", "2g", 0, 0.5, 0.6455], ["Ge", "1c", 0.5, 0.5, 0.5], ["Ge", "2g", 0, 0.5, 0.8937], ["Bi", "1d", 0, 0, 0.5]], "relaxed_in": "r²SCAN", "starting_structure": "a calculated one from the Alexandria database"}, "values": {"sites": {"Ba": {"Vzz_1e21_V_per_m2": -1.2, "asymmetry": 0.54, "isotope": "137Ba", "quadrupole_coupling_size_MHz": 6.85, "highest_NQR_line_MHz": 3.59}, "Pd1": {"Vzz_1e21_V_per_m2": 9.84, "asymmetry": 0.0, "isotope": "105Pd", "quadrupole_coupling_size_MHz": 157, "highest_NQR_line_MHz": 47.1}, "Pd2": {"Vzz_1e21_V_per_m2": 9.99, "asymmetry": 0.0, "isotope": "105Pd", "quadrupole_coupling_size_MHz": 159, "highest_NQR_line_MHz": 47.8}, "Pd3": {"Vzz_1e21_V_per_m2": -3.32, "asymmetry": 0.76, "isotope": "105Pd", "quadrupole_coupling_size_MHz": 52.9, "highest_NQR_line_MHz": 14.6}, "Ge1": {"Vzz_1e21_V_per_m2": -11.3, "asymmetry": 0.0, "isotope": "73Ge", "quadrupole_coupling_size_MHz": 53.5, "highest_NQR_line_MHz": 8.92}, "Ge2": {"Vzz_1e21_V_per_m2": -4.4, "asymmetry": 0.07, "isotope": "73Ge", "quadrupole_coupling_size_MHz": 20.9, "highest_NQR_line_MHz": 3.48}, "Bi": {"Vzz_1e21_V_per_m2": -52.5, "asymmetry": 0.0, "Vzz_axis": "along c", "isotope": "209Bi", "quadrupole_coupling_size_MHz": 535, "highest_NQR_line_MHz": 89.2}}}, "ground_state": {"method": "r²SCAN", "program": "our DFT code", "energy_above_hull_meV_per_atom": 79, "magnetic_order": "none"}, "notes_on_the_results": {"notes": ["By Löwdin's projections, Bi's p orbital along the axis of Vzz holds 1.22 electrons, and the two across it 1.00 each on average. These counts move charge from anions to cations, so they compare only between sites with like neighbours, and to about 0.03 electron. In our tests such counts followed large changes of a gradient, but not always those of about 10%.", "The gradient at Pd1, Pd2 and Pd3 is what is left of large parts that cancel. In our repeats of gradients over 0.3 × 10²¹ V/m² that passed our other checks, our DFT code's and VASP's sizes differed by over a quarter at 3 of 36 sites of Pd and 12 of 55 of Pt.", "At Ba, Pd1, Pd2, Pd3, Ge1 and Ge2, a coarser mesh of k-points may change the gradient by up to a quarter, or by 0.04 × 10²¹ V/m² where it is small."]}, "run_times": {"this_property": ["Our DFT code, r²SCAN single point with electric field gradients (10 atoms, 1,800 k-points, 800 eV cutoff): 88 s on 16 vCPUs (AMD EPYC).", "Our DFT code, r²SCAN single point with electric field gradients (10 atoms, 800 k-points, 800 eV cutoff): 4.1 min on 4 vCPUs (AMD EPYC).", "Our DFT code, r²SCAN single point (10 atoms, 384 k-points): 48 s on 4 vCPUs (AMD EPYC).", "Together these used 43 vCPU-minutes."]}}